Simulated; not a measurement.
{"formula": "Bi2MnF11", "space_group": "C2/c", "property": "electric field gradients and quadrupole couplings", "method": {"name": "r²SCAN+U (U = 1.7 eV on Mn)", "program": "dft", "known_error": "In our tests on 74 crystals, none a known magnet or with a U, 83 quadrupole couplings lay typically 10% from the measured ones, but small ones can be far off, and in four salts with nearly degenerate d orbitals Fe's Mössbauer splittings were mostly 1.6 to 3 times too large."}, "notes": ["The gradients are for atoms at rest. Vzz is the tensor's principal value of largest size. A coupling is the size of eQVzz/h, for the isotope's tabulated quadrupole moment Q (Stone, IAEA, INDC(NDS)-0833, 2021, and for Bi arXiv:2503.19488). A site's number counts its element's sites in the structure's order. The gradients are calculated with harder PAW data than usual, which can change the gradients at elements other than Bi by about a tenth.", "Spin–orbit coupling is left out, which can move the gradients at and beside Bi. In our tests it moved some heavy elements' by next to nothing, and Bi's in Bi₂Se₃ by over half.", "The gradients are those of the magnetic state, whose order, uneven filling of the orbitals or slight distortion can give a site a gradient or an asymmetry that the structure's symmetry forbids. Where it makes a site's atoms differ, the largest is given. An NQR line leaves out the hyperfine field of that order, which would split it.", "The remaining notes are on the crystal's structure and ground state.", "r²SCAN+U can choose the wrong magnetic order, or give one to a crystal that really has none."], "caution": "The crystal's structure or ground state is in some doubt; see the notes after the results.", "values": {"sites": {"Bi": {"Vzz_1e21_V_per_m2": -5.7, "asymmetry": 0.79, "Vzz_axis": "at 82° to its shortest bond (to F)", "isotope": "209Bi", "quadrupole_coupling_size_MHz": 58.1, "highest_NQR_line_MHz": 9.18}, "Mn": {"Vzz_1e21_V_per_m2": 3.3, "asymmetry": 0.16, "isotope": "55Mn", "quadrupole_coupling_size_MHz": 26.3, "highest_NQR_line_MHz": 7.86}, "F1": {"Vzz_1e21_V_per_m2": 17.2, "asymmetry": 0.18}, "F2": {"Vzz_1e21_V_per_m2": 16.1, "asymmetry": 0.1}, "F3": {"Vzz_1e21_V_per_m2": 16.5, "asymmetry": 0.09}, "F4": {"Vzz_1e21_V_per_m2": 17.8, "asymmetry": 0.04}, "F5": {"Vzz_1e21_V_per_m2": 16.9, "asymmetry": 0.1}, "F6": {"Vzz_1e21_V_per_m2": 17.6, "asymmetry": 0.05}}}, "structure": {"cell": {"a": 14.522, "b": 8.127, "c": 8.819, "beta": 127.95}, "sites": [["Bi", "8f", 0.185, 0.0611, 0.2232], ["Mn", "4e", 0, 0.4274, 0.25], ["F", "4a", 0, 0, 0], ["F", "8f", 0.0689, 0.2627, 0.2011], ["F", "8f", 0.0658, 0.4224, 0.705], ["F", "8f", 0.1314, 0.4135, 0.4989], ["F", "8f", 0.1724, 0.0046, 0.9565], ["F", "8f", 0.2443, 0.1983, 0.7844]], "relaxed_in": "r²SCAN+U (U = 1.7 eV on Mn)", "starting_structure": "a calculated one from the Alexandria database"}, "ground_state": {"method": "r²SCAN+U", "program": "dft", "energy_above_hull_meV_per_atom": 34, "magnetic_order": "ferromagnetic", "kind_of_order_is_decided_in_this_method": false}, "notes_on_the_results": {"notes": ["By Löwdin's projections, Bi's p orbital along the axis of Vzz holds 0.41 electrons, and the two across it 0.40 each on average. These counts move charge from anions to cations, so they compare only between sites with like neighbours, and to about 0.03 electron. In our tests an imbalance of under 0.2 electron followed the gradient poorly.", "At Mn, F1, F2, F3, F4, F5 and F6, a coarser mesh of k-points may change the gradient by up to a quarter, or by 0.04 × 10²¹ V/m² where it is small.", "The remaining notes are on the crystal's structure and ground state.", "The crystal's relaxation moved far from the starting structure.", "The magnetic order is undecided, since the lowest states are too close to rank with confidence.", "The electrons with a U may settle in several states, and this is the lowest that a search found in this cell.", "The ground state's Fermi level lies about 1.1 eV below a gap of about 1.7 eV, with 2 holes between them for every 28 atoms.", "The crystal comes out as a metal with its U, which suits insulators: a U favours moments, and an order of charges or orbitals that would open a gap can be missed."]}, "run_times": {"this_property": ["r²SCAN+U single point with electric field gradients, 2 runs (28 atoms, spin-polarised, 800 eV cutoff): 1.9 min (5×5×5 k-mesh) and 4.8 min (288 k-points) on 16 vCPUs (AMD EPYC).", "r²SCAN+U single point (28 atoms, 6×6×6 k-mesh, spin-polarised): 1.8 min on 16 vCPUs (AMD EPYC).", "Together these used 2.2 vCPU-hours."]}}